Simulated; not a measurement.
{"formula": "Cu2ZnGeS4", "space_group": "I-4", "property": "core-level shift in X-ray photoemission", "of": {"line": "Cu 2p", "reference": "copper, in space group 225"}, "method": {"name": "r²SCAN without spin–orbit coupling, with a core electron taken out of one atom in a supercell of 64 atoms, and the valence electrons relaxed (ΔSCF). Our own script subtracts the reference crystal's result", "program": "VASP 6.6.1, with our DFT code and pydefect 0.10.1 for a charged supercell's images", "known_error": "In our tests on 31 lines of mostly covalent crystals with a gap and no oxygen or halogen, it missed the measured shifts by 0.3 eV on average, usually too high, and by about 0.9 in diamond, AlN and ZnS, while in ionic oxides most shifts were about 1 eV too high."}, "notes": ["The hole leaves the supercell charged. The screening part includes a correction of +0.24 eV for its periodic images, with the electrons' permittivity of 8.2 that our DFT code gives in r²SCAN.", "Counted from the valence band's top, as the known error's measurements of such crystals are too, a shift tells as much of that top as of the atom's charge. Counted from the Fermi level, as most spectra are, the line would lie higher by up to that top's real distance from the conduction band. The top is r²SCAN's, whose error differs between kinds of state, so a small shift between two crystals with unlike tops may be the functional's.", "The sites of Cu are numbered as the structure lists them, and a value without a site is the mean over its atoms.", "A positive shift is a higher binding energy than the reference's. The initial-state part is from the level's depth in the ground state, and the screening part is positive where the hole is screened less well than in the reference. Satellites, vibrations and surfaces are left out.", "The level's depth is from the crystal's own cell, and the screening part from two runs of the supercell with the same settings, with the hole and without. There the hole's atom is a species of its own, and the others may have softer PAW files.", "The reference was calculated at its measured structure.", "The remaining notes are on the crystal's structure and ground state.", "r²SCAN puts Cu's and Ag's filled d levels too high, so such a compound's gap is typically 0.6 to 1.1 eV too narrow, and can close."], "structure": {"cell": {"a": 5.308, "c": 10.526}, "sites": [["Cu", "2a", 0, 0, 0], ["Cu", "2c", 0, 0.5, 0.25], ["Zn", "2b", 0, 0, 0.5], ["Ge", "2d", 0, 0.5, 0.75], ["S", "8g", 0.2423, 0.2501, 0.8729]], "relaxed_in": "r²SCAN", "starting_structure": "a calculated one from the Materials Cloud three-dimensional crystals database, as copied in the data set Massive Atomic Diversity"}, "values": {"binding_energy_from_the_valence_band_top_eV": 932.34, "binding_energy_shift_eV": -0.36, "initial_state_part_eV": -1.3, "screening_part_eV": 0.94, "binding_energy_from_the_valence_band_top_by_site_eV": {"Cu1": 932.34, "Cu2": 932.33}, "binding_energy_shift_by_site_eV": {"Cu1": -0.36, "Cu2": -0.37}, "initial_state_part_by_site_eV": {"Cu1": -1.28, "Cu2": -1.32}, "screening_part_by_site_eV": {"Cu1": 0.93, "Cu2": 0.95}, "counted_from": "the valence band's top", "reference_counted_from": "the Fermi level"}, "ground_state": {"method": "r²SCAN", "program": "our DFT code", "energy_above_hull_meV_per_atom": 0, "magnetic_order": "none"}, "run_times": {"this_property": ["Our DFT code, r²SCAN DFPT permittivity and Born charges with their ground state (8 atoms, 245 k-points, 245-point k-mesh for the density and further k-points of its own for the field's response): 25 s on 16 vCPUs (AMD EPYC).", "pydefect, image-charge correction: 1 s on 4 vCPUs (Intel Xeon).", "Its runs, timed or not, include those on its reference."]}}